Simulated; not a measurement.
{"formula": "Bi(HSeO3)(SeO3)", "space_group": "Cc", "property": "point defect", "of": {"defect": "Sn on Bi's site"}, "method": {"name": "HSE06 supercell at one k-point, with the atoms held where r²SCAN+rVV10 left them after a search in PBEsol, and corrected for its size", "program": "VASP 6.6.1, with our DFT code for the band gap and the permittivities, and pydefect 0.10.1 for the correction", "known_error": "Twenty donors' levels were 0.13 eV from measured ones on average, but the eight deeper than 0.1 eV were 0.3 off and the worst 1.2."}, "notes": ["Charges from +1 to −1 were calculated, in a supercell of 120 atoms whose images lie 11.0 Å apart. There, at one k-point, VASP relaxed eight defect structures with PBEsol, and then, with r²SCAN+rVV10, the best at each charge that the defect held. A relaxation stops, often at its first step in the second functional, once it is predicted to gain under 4 meV more in the first or 8 meV in the second, and that gain is counted. One that runs out of steps may have up to 50 meV left. The size correction (after Kumagai and Oba) uses a static permittivity of 8.6 to 18.9 by axis.", "Only the nearest neighbours are listed, so longer bonds may be left out.", "In such a compound of Bi, HSE06's gap may be too wide as well as too narrow, and the levels' depths err with it.", "The remaining notes are on the crystal's structure and ground state.", "Without spin–orbit coupling, a wide gap in r²SCAN+rVV10 of an oxide of Bi is typically within about 10% of the measured edge of absorption.", "With spin–orbit coupling a gap in r²SCAN+rVV10 is usually too narrow, so it needn't be nearer the real one than the gap without."], "caution": "The crystal's structure or ground state is in some doubt; see the notes after the results.", "values": {"host_band_gap_eV": 4.88, "stable_charges": [1, -1], "transition_levels": [{"charges": "+1/-1", "above_valence_band_eV": 2.6, "below_conduction_band_eV": 2.27}]}, "structure": {"cell": {"a": 5.483, "b": 7.547, "c": 13.939, "beta": 89.24}, "sites": [["Bi", "4a", 0, 0.1936, 0], ["H", "4a", -0.0843, 0.1082, 0.7994], ["Se", "4a", 0.456, 0.0667, 0.1404], ["Se", "4a", 0.478, 0.3081, 0.822], ["O", "4a", 0.2599, 0.2468, 0.3576], ["O", "4a", 0.2215, 0.3257, 0.6235], ["O", "4a", 0.3267, 0.3543, 0.9256], ["O", "4a", 0.2435, 0.2313, 0.1299], ["O", "4a", 0.4093, -0.0261, 0.0276], ["O", "4a", 0.5592, 0.5278, 0.789]], "relaxed_in": "r²SCAN+rVV10", "starting_structure": "a calculated one from the Materials Project"}, "ground_state": {"method": "r²SCAN+rVV10", "program": "our DFT code", "energy_above_hull_meV_per_atom": 27, "magnetic_order": "none"}, "notes_on_the_results": {"notes": ["VASP then ran HSE06 on three of the defect's structures and on the perfect cell, with the atoms held. Those are the states that were stable in r²SCAN or might become so, and the hybrid hasn't tested any other charge. The valence-band top is the perfect cell's highest level, moved by r²SCAN's step from its k-point to the true top, and the gap of 4.9 eV is HSE06's by our DFT code. These values leave out spin–orbit coupling, which narrows the ground state's gap by 0.75 eV.", "As the Fermi level rises through the gap, the defect's charge goes from +1 to −1. (+1/−1) lies 2.60 eV above the valence-band top and 2.27 eV below the conduction-band bottom. It takes more than one electron at once (negative U), and there the charge 0 lies 0.34 eV higher.", "Counting from the valence-band top, the study from r²SCAN+rVV10's energies, in the same gap, has (+1/−1) at 2.52 eV.", "At a charge of −1, it has 5 O at 2.23 to 2.64 Å, where Bi had 5 O at 2.21 to 2.44 Å. At a charge of +1, it has 6 O at 2.06 to 2.11 Å, where Bi had 5 O at 2.21 to 2.44 Å, and lies 0.4 Å off the site, and one O atom has moved 1.1 Å towards the defect's site.", "The remaining notes are on the crystal's structure and ground state.", "The crystal's relaxation moved far from the starting structure."]}, "run_times": {"this_property": ["Our DFT code, r²SCAN single point (20 atoms, 30 k-points): 12 s on 4 vCPUs (Intel Xeon).", "Our DFT code, r²SCAN single point (20 atoms, 144 k-points): 11 s on 16 vCPUs (Intel Xeon).", "Our DFT code, r²SCAN single point with band energies, 2 runs (20 atoms, 30 k-points): 17 s (bands at 45 k-points) and 68 s (bands at 79 k-points) on 16 vCPUs (Intel Xeon).", "Our DFT code, r²SCAN single point with band energies, 2 runs (20 atoms): 22 s (30 k-points, bands at 15 k-points) and 26 s (72 k-points, bands at 4 k-points) on 4 vCPUs (Intel Xeon).", "Our DFT code, HSE06 single point with band energies (20 atoms, 30 k-points, bands at 4 k-points): 14 min on 16 vCPUs (Intel Xeon).", "Our DFT code, r²SCAN DFPT Γ-point phonons, permittivity and Born charges with their ground state (20 atoms, 30 k-points, 144-point k-mesh for the field's response in a reduced basis): 16 min on 16 vCPUs (Intel Xeon).", "pydefect, finite-size charge corrections, 9 runs: 2 to 3 s each on 4 vCPUs (Intel Xeon), summing to 20 s.", "Its runs, timed or not, include those on the perfect crystal, and the semilocal search for the defect's structures."]}}